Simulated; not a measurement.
{"formula": "InNbS2", "space_group": "P-6m2", "property": "relaxed structure and formation energy", "method": {"name": "r²SCAN", "program": "dft", "known_error": "On compounds other than oxides and halides in our tests, it missed measured formation enthalpies by 0.06 eV per atom and volumes by 1.6% on average. Its competing phases and elements may have used any of our builds. Put on one zero, their energies agreed within 0.13 meV per atom in nine of ten, but about one magnetic run in fifty ended in another state."}, "notes": ["A learned potential took the relaxation's first steps, and DFT finished it. No distortion of lower symmetry was looked for, except any that an order of spins or orbitals brings, so the crystal may be unstable against one.", "The hull is built from a list of measured and predicted phases of these elements, in the same method. Most of those were relaxed by a learned potential and then loosely by DFT, which in a few left the potential's cell as it was.", "In our tests the cohesive energies of 22 transition metals missed by 0.4 eV per atom on average, and a compound carries its elements' errors in proportion.", "The states at the Fermi level are averaged over about 0.1 eV.", "The formation energy is relative to tetragonal In, bcc Nb and orthorhombic S₈.", "The relaxed crystal is itself among the listed phases, one from the Materials Project."], "values": {"formation_energy_eV_per_atom": -1.007, "energy_above_hull_meV_per_atom": 38, "cohesive_energy_eV_per_atom": 4.69, "band_gap_eV": 0.0, "states_at_fermi_level_per_eV_per_atom": 0.4, "unenhanced_sommerfeld_coefficient_mJ_per_K2_per_mol_of_atoms": 0.95, "density_g_per_cm3": 5.6, "volume_Å3_per_atom": 20.16, "magnetic_order": "none", "dimensions_of_bonding": 3, "is_polar": false, "nearest_neighbours_Å": {"Nb–S": 2.49, "In–S": 3.21}, "neighbours": {"In": "6 S at 3.21 Å and 6 In at 3.36 Å", "Nb": "6 S at 2.49 Å and 6 Nb at 3.36 Å [NbS₆ trigonal prism]", "S": "3 Nb at 2.49 Å and 3 In at 3.21 Å"}, "lowest_mixture_of_other_formulas": [{"formula": "In2Nb3S6", "space_group": "R32", "share_of_atoms": 0.688, "formation_energy_eV_per_atom": -1.112, "structure_is_by_analogy": true}, {"formula": "In2NbS2", "space_group": "R3m", "share_of_atoms": 0.312, "formation_energy_eV_per_atom": -0.841, "structure_is_from": "our own calculations"}], "energy_above_that_mixture_meV_per_atom": 20}, "structure": {"cell": {"a": 3.361, "c": 8.244}, "sites": [["In", "1a", 0, 0, 0], ["Nb", "1b", 0, 0, 0.5], ["S", "2h", "1/3", "2/3", 0.3106]], "relaxed_in": "r²SCAN", "before_relaxation": {"source": "a calculated one from the Materials Project", "space_group": "P-6m2", "cell": {"a": 3.377, "c": 8.201}, "sites": [["In", "1a", 0, 0, 0], ["Nb", "1b", 0, 0, 0.5], ["S", "2h", "1/3", "2/3", 0.3089]]}}, "notes_on_the_results": {"notes": ["Through its 6 S, In shares faces with 2 Nb, edges with 6 In, and corners with 12 Nb. Through its 6 S, Nb shares faces with 2 In, edges with 6 Nb, and corners with 12 In.", "The crystal lies 38 meV per atom above another structure of this formula, one from the Materials Project in space group P-6m2 too but with its atoms arranged differently. That structure has a formation energy of −1.045 eV per atom and 20.8 Å³ per atom, and is listed with 4 atoms in its primitive cell. On its own mesh of k-points, that structure's gap is zero in r²SCAN.", "No lower state came from starting with parallel spins."]}, "run_times": {"relaxation_and_ground_state": ["r²SCAN single point, 4 runs (4 atoms): from 6 s (605 k-points, light settings) to 9 s (605 k-points, spin-polarised, light settings) on 4 vCPUs (AMD EPYC), summing to 30 s.", "r²SCAN relaxation (4 atoms, 605 k-points, 7 steps): 11 s on 4 vCPUs (AMD EPYC).", "r²SCAN relaxation (4 atoms, 3,200 k-points, 5 steps): 11 s on 16 vCPUs (AMD EPYC).", "r²SCAN single point with band energies (4 atoms, 720 k-points, bands at 222 k-points): 12 s on 4 vCPUs (AMD EPYC).", "Together these used 6.5 vCPU-minutes."]}}